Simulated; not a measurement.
{"formula": "Co2HfGe", "space_group": "Fm-3m", "property": "magnetic moments under pressure", "method": {"name": "r²SCAN, from cells of slightly less and more volume with the shape and atoms relaxed, at 0 K", "program": "dft", "known_error": "In our tests of r²SCAN on three strongly magnetic metals, the net moment's fall with pressure was within 12% of the measured one in two of them, but three times too small in YFe₂, and in 29 crystals whose d ln m/d ln V was 1 or more, another meta-GGA found no magnetic order in half, and typically differed by a factor of two in the rest."}, "notes": ["The values leave out spin–orbit coupling.", "The remaining notes are on the crystal's structure and ground state.", "r²SCAN puts the magnetic metals Cr, Fe and Co too low in energy beside many of their compounds, so one that has been made can seem unstable, most of all where that element is among its competing phases.", "r²SCAN can give a metal moments that are too large, or that the real one lacks, and can choose the wrong order."], "values": {"log_moment_slope_with_log_volume": 0.98, "hydrostatic_bulk_modulus_GPa": 189}, "structure": {"cell": {"a": 5.997}, "sites": [["Co", "8c", 0.25, 0.25, 0.25], ["Hf", "4a", 0, 0, 0], ["Ge", "4b", 0.5, 0.5, 0.5]], "relaxed_in": "r²SCAN", "starting_structure": "a calculated one from the Alexandria database"}, "ground_state": {"method": "r²SCAN", "program": "dft", "energy_above_hull_meV_per_atom": 40, "magnetic_order": "ferromagnetic"}, "notes_on_the_results": {"notes": ["With 2% less and more volume (steps of 0.02 in ln V), and the shape and atoms relaxed, in the same magnetic order, the pressure changes by +3.95 and −3.60 GPa, which is a bulk modulus of 189 GPa.", "The integral of the spin density's size, which is 0.72 μB per atom, changes by −1.91% when squeezed and by +1.99% when stretched, so d ln m/d ln V is 0.98. The net moment doesn't change."]}, "run_times": {"this_property": ["r²SCAN relaxation in a fixed cell, 3 runs (4 atoms, 16×16×16 k-mesh, spin-polarised, 1 step): 6 to 12 s each on 16 vCPUs, summing to 27 s."]}}